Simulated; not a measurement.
{"formula": "Pb3AlF9·H2O", "space_group": "P-1", "property": "electronic permittivity and Born charges", "method": {"name": "HSE06 perturbation theory, with the ions held, on the structure from r²SCAN", "program": "dft", "known_error": "In our tests of HSE06 on 19 crystals without moments, the electronic permittivity was typically 2% from the measured one, and at worst 35% too low, but no tested crystal was molecular or hydrogen-bonded."}, "notes": ["The indices and the reflectance, at normal incidence, hold well below the gap and above the vibrations, and the polarisability is by Clausius and Mossotti's relation. A single permittivity is a mean over directions, and the single index and the reflectance follow from the mean electronic permittivity. The principal indices are listed lowest first, and the birefringence is their spread.", "Tensors have x along a and y in the plane of a and b, and a Born tensor is that of the atom at its site's listed position, with a row for each direction of the field. An element's sites are numbered in the structure's order.", "The structure's stability wasn't tested in HSE06.", "The values leave out spin–orbit coupling.", "The remaining notes are on the crystal's structure and ground state.", "The gap of a halide in r²SCAN is typically 25 to 35% too narrow, by our tests.", "With spin–orbit coupling a gap in r²SCAN is usually too narrow, so it needn't be nearer the real one than the gap without."], "values": {"electronic_permittivity": 2.8, "refractive_index": 1.67, "principal_refractive_indices": [1.665, 1.672, 1.684], "birefringence": 0.019, "reflectance_below_the_gap": 0.064, "electronic_polarisability_Å3_per_formula_unit": 18.5, "electronic_permittivity_tensor": [[2.81, -0.02, 0], [-0.02, 2.82, -0.02], [0, -0.02, 2.78]], "born_charges_e": [{"site": "Pb1", "mean": 3.2, "tensor": [[2.82, -0.1, 0.04], [-0.08, 3.1, -0.29], [0.15, -0.18, 3.68]]}, {"site": "Pb2", "mean": 3.12, "tensor": [[3.21, -0.18, 0.1], [-0.16, 3.38, -0.06], [0.07, -0.13, 2.78]]}, {"site": "Pb3", "mean": 3.13, "tensor": [[3.31, 0.04, -0.16], [-0.02, 3.21, 0.04], [-0.17, 0.07, 2.86]]}, {"site": "Al", "mean": 3.21, "tensor": [[3.24, -0.1, 0.04], [0.07, 3.2, 0.11], [-0.01, 0.04, 3.19]]}, {"site": "O", "mean": -1.26, "tensor": [[-1.23, 0.03, -0.15], [0.08, -1.22, 0.18], [-0.3, 0.21, -1.34]]}, {"site": "H1", "mean": 0.61, "tensor": [[0.44, -0.17, -0.2], [-0.26, 0.64, 0.33], [-0.28, 0.26, 0.74]]}, {"site": "H2", "mean": 0.58, "tensor": [[1.02, 0.06, -0.01], [0.1, 0.36, -0.05], [0.04, -0.04, 0.35]]}, {"site": "F1", "mean": -1.55, "tensor": [[-1.47, -0.11, -0.06], [-0.18, -1.7, 0.02], [-0.05, 0, -1.48]]}, {"site": "F2", "mean": -1.31, "tensor": [[-1.27, -0.32, 0.16], [-0.37, -1.49, -0.02], [0.19, 0.03, -1.17]]}, {"site": "F3", "mean": -1.34, "tensor": [[-1.36, 0.42, 0.3], [0.41, -1.46, 0.09], [0.32, 0.09, -1.21]]}, {"site": "F4", "mean": -1.54, "tensor": [[-1.51, 0.21, 0.23], [0.23, -1.49, 0.38], [0.3, 0.4, -1.61]]}, {"site": "F5", "mean": -1.36, "tensor": [[-1.52, 0.07, -0.19], [0.01, -1.36, -0.18], [-0.17, -0.17, -1.19]]}, {"site": "F6", "mean": -1.28, "tensor": [[-1.25, 0.03, 0.12], [-0.03, -0.79, -0.22], [0.1, -0.18, -1.8]]}, {"site": "F7", "mean": -1.36, "tensor": [[-1.42, -0.28, 0.03], [-0.23, -1.39, -0.31], [0.06, -0.32, -1.27]]}, {"site": "F8", "mean": -1.3, "tensor": [[-1.38, 0.48, -0.22], [0.43, -1.42, 0.04], [-0.19, -0.01, -1.1]]}, {"site": "F9", "mean": -1.54, "tensor": [[-1.63, -0.08, -0.04], [-0.01, -1.58, -0.07], [-0.07, -0.08, -1.41]]}]}, "measured": ["Measured: refractive index 1.678 (aravaipaite, single crystal, at 589 nm, least principal value).", "Measured: refractive index 1.69 (aravaipaite, single crystal, at 589 nm, middle principal value)."], "structure": {"cell": {"a": 5.645, "b": 5.87, "c": 12.663, "alpha": 99.12, "beta": 93.82, "gamma": 90.72}, "sites": [["Pb", "2i", 0.1884, 0.3775, 0.1343], ["Pb", "2i", 0.2301, 0.989, 0.3834], ["Pb", "2i", 0.2533, 0.5557, 0.6192], ["Al", "2i", 0.3011, 0.1218, 0.8074], ["O", "2i", 0.1605, 0.7207, 0.0174], ["H", "2i", 0.1, 0.8395, 0.0717], ["H", "2i", 0.3287, 0.7603, 0.0144], ["F", "2i", -0.0036, 0.2595, 0.51], ["F", "2i", 0.0256, 0.9842, 0.8336], ["F", "2i", 0.1292, 0.3775, 0.7919], ["F", "2i", 0.1617, 0.369, 0.3278], ["F", "2i", 0.231, 0.0185, 0.664], ["F", "2i", 0.3687, 0.2184, 0.9474], ["F", "2i", 0.4422, 0.7234, 0.2283], ["F", "2i", 0.4654, 0.8616, 0.8076], ["F", "2i", 0.4956, 0.2506, 0.5033]], "relaxed_in": "r²SCAN", "starting_structure": "a measured one from the Crystallography Open Database"}, "ground_state": {"method": "r²SCAN", "program": "dft", "energy_above_hull_meV_per_atom": 0, "magnetic_order": "none"}, "run_times": {"this_property": ["HSE06 single point (32 atoms, 9 k-points): 10 s on 16 vCPUs (AMD EPYC).", "HSE06 DFPT permittivity and Born charges with their ground state (32 atoms, 9 k-points, further k-points of its own for the field's response): 4.2 min on 16 vCPUs (Intel Xeon).", "Together these used 70 vCPU-minutes."]}}